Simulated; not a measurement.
{"formula": "Yb2(C3H2O6)3·6H2O", "space_group": "R32", "property": "band gap and magnetic moments under pressure", "method": {"name": "r²SCAN+rVV10, from cells of slightly less and more volume with the shape and atoms relaxed, at 0 K", "program": "dft", "known_error": "In our tests of r²SCAN on nine mostly stiff crystals without moments, the gap's dE/d ln V was on average 1.0 eV from the measured one and its dE/dP 7 meV per GPa, though a soft crystal's error per GPa can be many times that, and those tests say nothing of a magnet's slopes."}, "notes": ["Its molecules, chains or layers are only weakly bound to one another, so the modulus, and any slope per GPa, is rough.", "The slopes leave out spin–orbit coupling, which can change them.", "The remaining notes are on the crystal's structure and ground state.", "r²SCAN binds trivalent Yb too weakly, by about 0.6 eV for each Yb atom beyond its usual error, and divalent YbCl₂ by 0.4, in our tests against measurement. It also puts Yb's filled 4f levels too high, which narrows the gap of a compound of divalent Yb or closes it.", "Beside the open 4f shell of trivalent Ce, Eu or Yb, the gap in r²SCAN+rVV10 usually opens at the 4f levels, and was 4 to 8 times too narrow in our tests on five oxides.", "r²SCAN+rVV10 can choose the wrong magnetic order, or give one to a crystal that really has none."], "caution": "The crystal's structure or ground state is in some doubt; see the notes after the results.", "structure": {"cell": {"a": 9.512, "c": 20.134}, "sites": [["Yb", "6c", 0, 0, 0.2339], ["H", "18f", 0.0308, 0.1937, 0.6437], ["H", "18f", 0.0839, 0.241, 0.8674], ["H", "18f", 0.0712, 0.5109, 0.7945], ["C", "9d", 0.534, 0, 0], ["C", "18f", 0.0201, 0.6419, 0.0613], ["O", "18f", 0.0161, 0.1809, 0.1551], ["O", "18f", 0.0397, 0.7722, 0.7616], ["O", "18f", 0.0517, 0.1961, 0.3195], ["O", "18f", 0.0581, 0.5688, 0.2618]], "relaxed_in": "r²SCAN+rVV10", "starting_structure": "a measured one from the Crystallography Open Database"}, "values": {"gap_slope_with_pressure_meV_per_GPa": 75.2, "gap_slope_with_log_volume_eV": -3.14, "least_direct_gap_slope_with_log_volume_eV": -3.13, "log_moment_slope_with_log_volume": null, "hydrostatic_bulk_modulus_GPa": 41.8}, "ground_state": {"method": "r²SCAN+rVV10", "program": "dft", "energy_above_hull_meV_per_atom": 62, "band_gap_eV": 0.6, "band_gap_with_spin_orbit_eV": 0.68, "magnetic_order": "ferromagnetic", "kind_of_order_is_decided_in_this_method": false}, "notes_on_the_results": {"notes": ["With 2% less and more volume (steps of 0.02 in ln V), and the shape and atoms relaxed, in the same magnetic order, the pressure changes by +0.84 and −0.83 GPa, which is a bulk modulus of 41.8 GPa. Each 1% of volume changes a by 0.20% and c by 0.60%.", "The r²SCAN+rVV10 gap changes by +61 meV when squeezed and by −65 meV when stretched, so dE/d ln V is −3.14 eV and dE/dP is 75.2 meV per GPa.", "The least direct gap changes by +60 meV when squeezed and by −65 meV when stretched, so its dE/d ln V is −3.13 eV and its dE/dP is 74.9 meV per GPa.", "The moments are too weak for a slope, at 0.039 μB per atom. From the squeezed cell to the stretched one, the integral of the spin density's size is 0.039, 0.039 and 0.039 μB per atom.", "The remaining notes are on the crystal's structure and ground state.", "The magnetic order is undecided, since the lowest states are too close to rank with confidence.", "A distortion to a lower symmetry shifts atoms by up to 0.02 Å, which is averaged out in the structure that is given."]}, "run_times": {"this_property": ["r²SCAN+rVV10 relaxation in a fixed cell, 3 runs (106 atoms, 40 k-points, spin-polarised): from 24 min to 35 min (both of those: 5 steps) on 32 vCPUs (Intel Xeon), summing to 87 min.", "r²SCAN+rVV10 relaxation in a fixed cell, 6 runs (106 atoms, 40 k-points, spin-polarised): from 37 min to 2.2 h (both of those: 9 steps) on 16 vCPUs, summing to 8.5 h.", "r²SCAN+rVV10 single point, 3 runs (53 atoms, spin-polarised): from 55 s (75 k-points) to 72 s (80 k-points) on 16 vCPUs (Intel Xeon), summing to 3.2 min.", "r²SCAN+rVV10 single point with band energies, 3 runs (53 atoms, spin-polarised): from 2.3 min (80 k-points, bands at 41 k-points) to 3.8 min (75 k-points, bands at 42 k-points) on 16 vCPUs (Intel Xeon), summing to 10 min.", "Together these used 186 vCPU-hours."]}}